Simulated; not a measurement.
{"formula": "RbNbO3", "space_group": "P4mm", "property": "doping limits", "method": {"name": "r²SCAN supercells of the charged native defects, at one k-point, corrected for their size, and set against HSE06's band edges", "program": "VASP 6.6.1, with our DFT code for the band edges and the permittivity, and pydefect 0.10.1 for the correction", "known_error": "Where two crystals' limits differed by 0.75 eV or more, the one with the lower value had reached the higher measured carrier density in 26 of 26 p-type pairs, mostly against three oxides, and 36 of 47 n-type ones, and in wide gaps the limits can be too hopeful by 0.7 eV or more."}, "notes": ["The limits are from vacancies of Rb, Nb and O; interstitial Rb, Nb and O; the antisites O on Rb, O on Nb, Rb on O, Nb on O and Nb on Rb. Net charges are in brackets, with any spin. With its electrons paired, each is taken at its usual charges, or, if it has none, at growing charges of both signs, up to one that is too great for it, and beyond 4 only as far as its ions' full charges lead. Unpaired electrons are tried where one of those states has a level for them. A listed state needn't be the defect's stable one anywhere in the gap, and at a high charge may include carriers that the host traps beside it. The supercell has 50 atoms, and its images lie 10.2 Å apart. There, at one mean-value k-point, away from Γ, VASP relaxed 61 defect structures with PBEsol, and then, with r²SCAN, each defect's best at each charge that it held. A relaxation stops, often at its first step in the second functional, once it is predicted to gain under 4 meV more in the first or 8 meV in the second, and that gain is counted. One that runs out of steps may have up to 50 meV left. The size correction (after Kumagai and Oba) uses a static permittivity of 6 to 42 by axis.", "A limit is the Fermi level at which the first of these native defects costs nothing, and says nothing of whether a dopant dissolves or is shallow.", "Aligned by the mean electrostatic potential, HSE06's valence-band top lies 0.70 eV below r²SCAN's, and its conduction-band bottom 0.30 eV above r²SCAN's, whose gap is 2.07 eV with the supercell's settings. HSE06 can make a gap this wide too narrow, and both limits too hopeful. In our tests the limits were up to 0.7 eV too hopeful in main-group oxides and nitrides, and the gaps fell shortest in salts, while those of titanates and a tantalate were about right. The chemical potentials are bounded by the crystal's competing phases, calculated in our DFT code with r²SCAN at 0 K, and by O₂ at 1000 K and 1 bar, with free energies from CODATA and the NIST-JANAF tables. Any lower form of its own formula is ignored.", "The remaining notes are on the crystal's structure and ground state.", "The measured crystal that matches it was made under high pressure, and may be only metastable at normal pressure.", "A real form can lie above another if it is made at high pressure or temperature. DFT can also misrank two forms, as r²SCAN puts rutile above anatase, and hcp Co above bcc.", "The gap in r²SCAN is typically 20 to 30% too narrow, by our tests."], "caution": "The crystal's structure or ground state is in some doubt; see the notes after the results.", "structure": {"cell": {"a": 3.837, "c": 5.506}, "sites": [["Rb", "1a", 0, 0, 0], ["Nb", "1b", 0.5, 0.5, 0.5083], ["O", "1b", 0.5, 0.5, 0.1854], ["O", "2c", 0.5, 0, 0.5974]], "relaxed_in": "r²SCAN", "starting_structure": "a measured one from the Crystallography Open Database"}, "values": {"host_band_gap_eV": 3.06, "p_type_limit_above_valence_band_eV": null, "n_type_limit_below_conduction_band_eV": null, "growth_for_these_limits": "the best for each doping"}, "ground_state": {"method": "r²SCAN", "program": "our DFT code", "energy_above_hull_meV_per_atom": 19, "magnetic_order": "none"}, "notes_on_the_results": {"notes": ["p-type limit: not settled, since the whole cell rearranged around one form of interstitial Nb (5+) and Nb on O (7+), which might pin first. The structures that did settle put it at 0.64 eV or more, counted from the valence-band top into the gap. With the Fermi level at that value, the O vacancy (2+) costs nothing. This is with chemical potentials, counted from the elements at 0 K, of −2.12 eV for Rb, −8.13 eV for Nb and −1.10 eV for O, in equilibrium with O₂ gas at 1000 K and 1 bar and solid Rb₃NbO₄ from Alexandria.", "In that growth, with the Fermi level at the valence-band top, the formation energies, in the order in which the donors would pin it, are −1.27 eV for the O vacancy (2+), −1.12 eV for Nb on Rb (4+), 0.17 eV for Rb on O (3+), 3.46 eV for interstitial Nb (5+), 3.46 eV for interstitial Nb (4+, spin 1/2), 8.49 eV for Nb on O (3+, spin 1) and 12.12 eV for Nb on O (+). For interstitial Rb (+), a lower form of Nb on O (3+, spin 1), Nb on O (5+), Nb on O (2+) and Nb on O (4+) there is only a rough estimate from PBEsol, by which each would pin the Fermi level later. Around the O vacancy (2+), its 2 nearest Nb (at first 1.98 Å away) move about 0.3 Å outwards.", "n-type limit: not settled, since the whole cell rearranged around O on Rb (3−), which might pin first. The structures that did settle put it at −1.04 eV or more, counted from the conduction-band bottom into the gap. Only with the Fermi level at that value would the Nb vacancy (5−) cost nothing. This is with chemical potentials, counted from the elements at 0 K, of −0.58 eV for Rb, −0.43 eV for Nb and −4.18 eV for O, in equilibrium with solid Rb₃NbO₄ from Alexandria and solid Rb₃Nb₅O₁₀ from our own calculations. The limit depends on how stable solid Rb₃NbO₄ and solid Rb₃Nb₅O₁₀ really are, for which only a predicted structure was used.", "In that growth, with the Fermi level at the conduction-band bottom, the formation energies, in the order in which the acceptors would pin it, are 5.18 eV for the Nb vacancy (5−), 1.38 eV for the Rb vacancy (−), 2.76 eV for interstitial O (2−), 10.10 eV for O on Nb (5−), 10.41 eV for O on Nb (4−, spin 1/2), 12.69 eV for O on Nb (3−), 6.46 eV for O on Rb (−), 13.43 eV for O on Nb (2−, spin 1/2), 9.11 eV for Nb on O (−) and 15.77 eV for O on Nb (−). Around the Nb vacancy (5−), one O atom nearby moves 1.3 Å away from the site, and then has 1 Nb at 1.96 Å and 4 Rb at 2.72 Å.", "O on Rb (+) and O on Nb (+) are left out, since each doesn't hold that charge here, and takes electrons from the valence band or from distant atoms. Rb on O (+), O on Nb (7−), Rb on O (−), Nb on O (3−) and Nb on O (2−) are left out, since each doesn't hold that charge here, and gives electrons to the conduction band or to distant atoms. Whether a defect holds a charge was tested only in PBEsol or r²SCAN, so a state that is left out might be held with the Fermi level between r²SCAN's band edge and HSE06's.", "The remaining notes are on the crystal's structure and ground state.", "The crystal's relaxation moved far from the starting structure.", "Its volume ends 17% larger and its cell's c ends 28% longer than in the measured structure from which it began, which is beyond the usual error.", "The crystal lies 19 meV per atom above another structure of this formula, a measured one (COD 1530739) in space group P-1."]}, "run_times": {"this_property": ["Our DFT code, r²SCAN single point (5 atoms, 100 k-points): 6 s on 4 vCPUs (Intel Xeon).", "Our DFT code, HSE06 single point with band energies (5 atoms, 108 k-points, bands at 2 k-points): 11 s on 16 vCPUs (AMD EPYC).", "Our DFT code, r²SCAN single point with band energies (5 atoms, 216 k-points, bands at 4 k-points): 11 s on 4 vCPUs (Intel Xeon).", "Our DFT code, r²SCAN DFPT Γ-point phonons, permittivity and Born charges with their ground state (5 atoms, 100 k-points, further k-points of its own for the field's response): 63 s on 4 vCPUs (Intel Xeon).", "pydefect, finite-size charge corrections, 79 runs: 1 to 4 s each on 4 vCPUs, summing to 2.9 min.", "Its runs, timed or not, include those on the perfect crystal, and any on an element, but not those behind its hull of competing phases."]}}